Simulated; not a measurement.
{"title": "Next cycle's ligand exchange, on β-Si₃N₄(0001) with 6.0 NH₂ and 6.0 NH per nm²: first BCl₃ binds at N–H and loses Cl as HCl; then NH₃ replaces the grafted group's Cl with NH₂, releasing HCl (twice); and in this step WF₆ binds at the grafted group's N–H and loses F as HF", "sort": "next cycle's ligand exchange", "process": "Steps of this sort occur in a precursor's half-cycle of atomic layer deposition. These molecules and this surface are one of many combinations that were calculated for comparison, and need not be a working process.", "equation": "B–N–H* + WF₆ → B–N–WF₅* + HF", "notation": "A star marks what is bound to the surface. The atoms before a grafted atom count the surface's hydrogens that its ligands have taken, and it may be bonded to more.", "surface": "β-Si₃N₄(0001) with 6.0 NH₂ and 6.0 NH per nm², carrying the product of N–H* + BCl₃ → N–BCl₂* + HCl, and then of N–BCl₂* + NH₃ → N–BCl(NH₂)* + HCl, and then of N–BCl(NH₂)* + NH₃ → N–B(NH₂)₂* + HCl. Its B atom is bonded to one NH of the face's own", "molecules": ["BCl₃, boron trichloride", "NH₃, ammonia", "WF₆, tungsten hexafluoride", "HF, hydrogen fluoride"], "series": [{"series": "on β-Si₃N₄(0001) with 6.0 NH₂ and 6.0 NH per nm², at a grafted M–NH₂: WF₆ binds at N–H and loses F as HF", "what_changes": "the hydroxide or amide that is grafted beneath", "here": "B(NH₂)₂"}], "method": {"slab": "The slab was cut from the bulk crystal, with five atomic planes. Its lowest layers are held at the bulk's places, and their cut bonds are capped with H. Its top was annealed with the learned potential PET-MAD-S 1.6, and r²SCAN+rVV10 then chose among several forms. The cell has r²SCAN+rVV10's own lattice constants. The crystal's own narrow channels run straight through the slab, to its held back. For this record DFT relaxed all but the 60 held atoms of the slab's 165 (BSi₄₅N₇₁H₄₈), in a periodic cell of 13.16 by 13.16 Å at 120° (1.50 nm²) that is 27.5 Å high. Any DFT that went into making the slab beforehand, as for its lattice constants, was done in our DFT code, another plane-wave PAW code.", "dft": "Plane-wave PAW DFT in VASP 6.6.1, with a cutoff of 500 eV, the Γ point alone, Gaussian smearing of 0.01 eV and a dipole correction. Each gas is one molecule in a box, at the same cutoff. The PAW datasets are VASP's B_GW, F_GW_new, H_GW, N_GW_new, Si and W_sv_GW, whose projectors are applied in real space on slabs. Structures were converged on r²SCAN+rVV10's own forces, to 0.03 eV/Å unless a doubt says otherwise, by our optimiser, in which a learned potential only chooses the next point. Each energy is then a single point from a fresh start, with its total moment held at a whole number. Where a closed shell on a slab had orbitals that polarise easily, or a narrow gap, a start with opposed moments was tried too, and a triplet if that won, if the gap was narrow or, in r²SCAN+rVV10, if one atom had filled and empty levels close together. A molecule with a small gap was tried at other total moments. Other methods began from r²SCAN+rVV10's moments, and on a slab kept an open shell's total. The lowest state is given, and that search can miss a lower one. The values in HSE06-D3(BJ), rev-vdW-DF2 and RPBE are such single points on r²SCAN+rVV10's structures, and not those methods' own minima or saddles. RPBE has no dispersion term, so can put a state that dispersion binds, as it does a large adsorbed molecule, far too high. Short launches in RPBE start each run, seed its spins, and print the charges of r²SCAN+rVV10's orbitals, which they then hold still. Their energies and forces, of which VASP can warn, aren't used.", "search": "Paths were searched with the potential PET-MAD (PET-MAD-S 1.6, learned from r²SCAN without spin), with D3(BJ) added. From 16 choices of reacting atoms it relaxed 224 poses with the bonds half made, tried to climb from 33 of them to saddles, and drove the bonds from 20 other starts, and found 39 paths, repeats included. The choices were of these sorts: at an NH₂ bonded to one B, with that group's own hydrogen; at an NH₂ bonded to one B, with the proton brought to an NH₂ bonded to one B; at an NH₂ bonded to one B, with the proton brought to an NH bonded to one B and one Si; at an NH₂ bonded to one B, with the proton brought to an NH₂ bonded to one Si; at an NH₂ bonded to one B, with the proton brought to an NH bonded to two Si. A second learned potential made 186 further searches for saddles and relaxed 200 poses of the adsorbed gas. The path that is given began as the second potential's proposal. 5 of the lowest paths were then tried in DFT. The record gives one that runs downhill from the gas if there is one, and otherwise the lowest, preferring those without side reactions. Each saddle has a negative curvature in DFT, and was followed down on both sides. A lower path, or another reaction altogether, may exist. Any barrier between the gas and the path's start wasn't searched for in DFT.", "zero_point_terms": "They are harmonic, from the vibrations of 15 atoms at and around the reacting bonds, with all the others held. Each is for r²SCAN+rVV10's own states, and needn't suit a method whose value is between others. DFT's are from central differences of 0.03 Å, which soften the turning of an X–H, so that a free H₂'s or HF's reads up to about 200i cm⁻¹. "}, "known_errors": ["This sort of step missed our check against measurements. Against 4 measured apparent activation energies, of silanes with silica's OH and of water with Al–CH₃, with zero-point terms added, r²SCAN+rVV10 was off by 0.27 eV on average (31% of their mean size), and too low in 2. On the same structures the error was 0.26 eV (30%) in HSE06-D3(BJ), 0.28 eV (33%) in rev-vdW-DF2, 0.48 eV (56%) in RPBE. Of 5 differences over 0.3 eV between those cases, r²SCAN+rVV10 had the right sign in 3, and was off by 0.45 eV (55%) on average. One reference was measured in supercritical CO₂, and one is our slope through two measured rates. No barrier of a metal precursor, or on a nitride, was checked. As a rough test of energies, one molecule's ligand exchanges in r²SCAN+rVV10 released this share of a whole cycle's measured heat, which includes the film's condensation: 72% for Al₂O₃. These checks, and any counts of repeated searches, are from calculations in our DFT code, another code. On our DFT code's structures for 81 cases, VASP's barriers and energies differed from that code's by a mean 0.016 eV in r²SCAN+rVV10 (1.4% of their mean size), by 0.009 eV or less in HSE06-D3(BJ) and RPBE (under 1%), and by 0.031 eV in rev-vdW-DF2 (3%). In the 38 quickest of 64 cases that were repeated whole, r²SCAN+rVV10's values differed by a median 0.013 eV (1%). But three of those searches ended with another path or site, and had values up to fourfold, or 1.5 eV, apart.", "In 97 random steps of this kind, searched with one potential, a second search with twice the tries found a path more than 0.1 eV lower, or one with no barrier, in 16, where barriers averaged 0.9 eV. Three slower ones hadn't ended, and neither search can find a mechanism that wasn't among its routes.", "In our DFT code, a finer k-mesh moved barriers and reaction energies by under 0.01 eV on average (under 1%), and by 0.17 eV at most.", "Energies are electronic ones, extrapolated to no smearing, with no zero-point, thermal or entropy terms and no spin–orbit coupling. They hold for this slab and coverage, and the slab's size wasn't varied for this case."], "reacting_bonds": {"site_and_mechanism": "at an NH₂ bonded to one B, with the proton brought to an NH₂ bonded to one Si", "bonds_to_form": ["W166–N160"], "bonds_to_break": ["N160–H161", "W166–F167"], "pairs_that_the_search_drew_together": ["H161–F167", "H161–N142"]}, "outcome": "Two saddles were found on the path. The path's largest rise is from the adsorbed complex to the products apart.", "values": [{"quantity": "barrier", "definition": "The energy of saddle 1 less that of the adsorbed complex. It's the path's largest rise from a minimum to a later saddle. The path itself starts 0.39 eV above the latter, and no barrier between those two was calculated. In RPBE, another of the path's saddles or minima gives a larger value, which is the one given.", "eV": {"r²SCAN+rVV10": 0.89, "HSE06-D3(BJ)": 0.74, "rev-vdW-DF2": 0.71, "RPBE": 0.18}, "agreement": "The slab's 3 methods with dispersion span 0.18 eV, or 20% of r²SCAN+rVV10's value.", "zero_point_term_to_add_eV": {"r²SCAN+rVV10": -0.07}}, {"quantity": "saddle's energy from the gas", "definition": "The energy of saddle 1 less that of the reactants apart. It's negative where the saddle lies below the gas's level.", "eV": {"r²SCAN+rVV10": -0.31, "HSE06-D3(BJ)": -0.23, "rev-vdW-DF2": -0.13, "RPBE": 0.78}, "agreement": "The slab's 3 methods with dispersion agree on the sign, and span 0.18 eV, or 58% of r²SCAN+rVV10's value. RPBE, without dispersion, has the opposite sign to r²SCAN+rVV10.", "zero_point_term_to_add_eV": {"r²SCAN+rVV10": -0.01}}, {"quantity": "reverse barrier", "definition": "The energy of saddle 1 less that of intermediate 1. It's the largest such rise on the way back from the path's end. In RPBE, another of the path's saddles or minima gives a larger value, which is the one given.", "eV": {"r²SCAN+rVV10": 0.55, "HSE06-D3(BJ)": 0.56, "rev-vdW-DF2": 0.51, "RPBE": 0.44}, "agreement": "The slab's 3 methods with dispersion span 0.05 eV, or 9% of r²SCAN+rVV10's value.", "zero_point_term_to_add_eV": {"r²SCAN+rVV10": -0.09}}, {"quantity": "largest rise", "definition": "Each method's own largest rise from one state to a later one, between the reactants and the products, among the states that it calculated. In r²SCAN+rVV10 it's from the adsorbed complex to the products apart.", "eV": {"r²SCAN+rVV10": 1.42, "HSE06-D3(BJ)": 1.02, "rev-vdW-DF2": 1.04, "RPBE": 0.78}, "agreement": "The slab's 3 methods with dispersion span 0.40 eV, or 28% of r²SCAN+rVV10's value.", "zero_point_term_to_add_eV": {"r²SCAN+rVV10": -0.18}}, {"quantity": "adsorption energy", "definition": "The energy of the adsorbed complex less that of the reactants apart. It's negative where the gas binds, before it reacts. Only places near the reacting sites were searched.", "eV": {"r²SCAN+rVV10": -1.19, "HSE06-D3(BJ)": -0.97, "rev-vdW-DF2": -0.83, "RPBE": 0.75}, "agreement": "The slab's 3 methods with dispersion agree on the sign, and span 0.36 eV, or 30% of r²SCAN+rVV10's value. RPBE, without dispersion, has the opposite sign to r²SCAN+rVV10.", "zero_point_term_to_add_eV": {"r²SCAN+rVV10": 0.06}}, {"quantity": "reaction energy", "definition": "The energy of the products apart less that of the reactants apart. It's negative where the step releases energy. The surface after was relaxed from this path's end, and may not be in its lowest form.", "eV": {"r²SCAN+rVV10": 0.23, "HSE06-D3(BJ)": 0.05, "rev-vdW-DF2": 0.2, "RPBE": 0.57}, "agreement": "The slab's 3 methods with dispersion agree on the sign, and span 0.18 eV, or 78% of r²SCAN+rVV10's value. RPBE, without dispersion, has the same sign as r²SCAN+rVV10.", "zero_point_term_to_add_eV": {"r²SCAN+rVV10": -0.12}}, {"quantity": "reaction energy before anything leaves", "definition": "The energy of the path's end less that of the reactants apart.", "eV": {"r²SCAN+rVV10": -0.47, "HSE06-D3(BJ)": -0.51, "rev-vdW-DF2": -0.39, "RPBE": 0.34}, "agreement": "The slab's 3 methods with dispersion agree on the sign, and span 0.12 eV, or 26% of r²SCAN+rVV10's value. RPBE, without dispersion, has the opposite sign to r²SCAN+rVV10.", "zero_point_term_to_add_eV": {"r²SCAN+rVV10": -0.05}}, {"quantity": "desorption energy of what leaves", "definition": "The energy of the products apart less that of the path's end. It includes the surface's relaxation afterwards, and no barrier to it was searched for.", "eV": {"r²SCAN+rVV10": 0.7, "HSE06-D3(BJ)": 0.57, "rev-vdW-DF2": 0.6, "RPBE": 0.24}, "agreement": "The slab's 3 methods with dispersion agree on the sign, and span 0.13 eV, or 19% of r²SCAN+rVV10's value. RPBE, without dispersion, has the same sign as r²SCAN+rVV10.", "zero_point_term_to_add_eV": {"r²SCAN+rVV10": -0.07}}], "rate_constants": {"about": "log₁₀ of rates in s⁻¹ over one saddle at one site, by harmonic transition-state theory. Each takes its method's energies, and r²SCAN+rVV10's quantum vibrations of the atoms that the zero-point terms cover, with those under 50 cm⁻¹ raised to that. The spread is that of the methods with dispersion. It isn't the whole error, since tunnelling, other paths, anharmonic motion and the other atoms' entropy are left out. None is given where a barrier is too low for the theory, or from a molecule that the method binds by under 3kT. They haven't been checked against measurements, and aren't rates of growth or etching.", "tables": [{"of": "From the gas over saddle 1. It's for a free site and an ideal gas at 1 Torr, and holds while adsorbed molecules mostly desorb again. None is given where they would mostly fill the site. The products lie above this saddle, so the whole step can be far slower.", "rates": [{"celsius": 100, "log10_per_second": {"r²SCAN+rVV10": null, "HSE06-D3(BJ)": 3.0, "rev-vdW-DF2": 1.6, "RPBE": -10.6}}, {"celsius": 200, "log10_per_second": {"r²SCAN+rVV10": 3.2, "HSE06-D3(BJ)": 2.4, "rev-vdW-DF2": 1.3, "RPBE": -8.4}, "spread_in_decades": 1.9}, {"celsius": 300, "log10_per_second": {"r²SCAN+rVV10": 2.6, "HSE06-D3(BJ)": 2.0, "rev-vdW-DF2": 1.1, "RPBE": -6.9}, "spread_in_decades": 1.5}, {"celsius": 400, "log10_per_second": {"r²SCAN+rVV10": 2.3, "HSE06-D3(BJ)": 1.7, "rev-vdW-DF2": 0.9, "RPBE": -5.9}, "spread_in_decades": 1.4}]}, {"of": "From the adsorbed complex over saddle 1. The molecule can desorb instead, so this doesn't rank gases by how readily they react. In RPBE another saddle or minimum gives a larger rise, so there the step is probably slower. The products lie above this saddle, so the whole step can be far slower.", "rates": [{"celsius": 100, "log10_per_second": {"r²SCAN+rVV10": 2.5, "HSE06-D3(BJ)": 4.5, "rev-vdW-DF2": 4.9, "RPBE": null}, "spread_in_decades": 2.4}, {"celsius": 200, "log10_per_second": {"r²SCAN+rVV10": 4.8, "HSE06-D3(BJ)": 6.4, "rev-vdW-DF2": 6.7, "RPBE": null}, "spread_in_decades": 1.9}, {"celsius": 300, "log10_per_second": {"r²SCAN+rVV10": 6.3, "HSE06-D3(BJ)": 7.6, "rev-vdW-DF2": 7.9, "RPBE": null}, "spread_in_decades": 1.6}, {"celsius": 400, "log10_per_second": {"r²SCAN+rVV10": 7.4, "HSE06-D3(BJ)": 8.5, "rev-vdW-DF2": 8.7, "RPBE": null}, "spread_in_decades": 1.3}]}, {"of": "Backwards from intermediate 1 over saddle 1. The molecule can desorb instead, so this doesn't rank gases by how readily they react. In RPBE another saddle or minimum gives a larger rise, so there the step is probably slower.", "rates": [{"celsius": 100, "log10_per_second": {"r²SCAN+rVV10": 6.9, "HSE06-D3(BJ)": 6.8, "rev-vdW-DF2": 7.5, "RPBE": null}, "spread_in_decades": 0.7}, {"celsius": 200, "log10_per_second": {"r²SCAN+rVV10": 8.2, "HSE06-D3(BJ)": 8.2, "rev-vdW-DF2": 8.7, "RPBE": null}, "spread_in_decades": 0.5}, {"celsius": 300, "log10_per_second": {"r²SCAN+rVV10": 9.2, "HSE06-D3(BJ)": 9.1, "rev-vdW-DF2": 9.6, "RPBE": null}, "spread_in_decades": 0.5}, {"celsius": 400, "log10_per_second": {"r²SCAN+rVV10": 9.8, "HSE06-D3(BJ)": 9.7, "rev-vdW-DF2": 10.1, "RPBE": null}, "spread_in_decades": 0.4}]}]}, "notes": ["Where two minima follow each other on the path, the saddle between them wasn't located. They can differ in conformation or in bonding.", "A separate search over sites and conformers found no product of this equation alone that lies more than 0.05 eV below this path's.", "HSE06-D3(BJ)'s exact exchange is on VASP's coarser grid (PRECFOCK = Fast). "], "states": {"about": "All of these are r²SCAN+rVV10's, unless a key names another method. An atom's number is its place in the cell, and a bonded neighbour is any atom within about 1.3 times the sum of the covalent radii, which at a saddle can be a mere contact. Energies count from the surface before the step, with any arriving gas far away. An imaginary wavenumber is from DFT's curvature along a direction that the optimiser's model gave, so its size is roughly a lower limit. Stiff vibrations are the harmonic ones above 1300 cm⁻¹, of the atoms around the reacting bonds alone. A slab's gap and edges are those of the whole thin slab at its k-points, surface states and underside included, so they aren't the material's own. Where a molecule has no bound empty level, its LUMO is a state of its box. The dipole is the whole cell's, and is positive where its positive end is on top. Bader's charges are from VASP's smooth valence density, in basins that critic2 found, and in tests lay up to 0.23 e from those of our DFT code (about 6% of Si's, and 10% of H's). ", "in_order": [{"state": "the surface before the step", "is": "a minimum", "lengths_Å": {"N160–H161": 1.0, "H161–N142": 3.73}, "stiff_vibrations_per_cm": [1544, 1580, 3468, 3555, 3559, 3680], "bonded_neighbours_Å": {"N142": "H148 1.01, H146 1.01, Si89 1.73", "N160": "H161 1.00, H162 1.01, B159 1.43", "H161": "N160 1.00"}, "bader_charges_e": {"N142": -1.69, "N160": -1.67, "H161": 0.45}, "gap_eV": {"r²SCAN+rVV10": 3.73, "HSE06-D3(BJ)": 4.17}, "band_edges_from_the_vacuum_eV": {"r²SCAN+rVV10": {"highest_filled": -4.3, "lowest_empty": -0.56}, "HSE06-D3(BJ)": {"highest_filled": -4.92, "lowest_empty": -0.75}}, "dipole_e_Å": 0.71}, {"state": "the arriving gas", "is": "a molecule of WF₆", "lengths_Å": {"W166–F167": 1.84}, "bonded_neighbours_Å": {"W166": "F167 1.84, F168 1.84, F171 1.84, F170 1.84, F169 1.84, F172 1.84", "F167": "W166 1.84"}, "bader_charges_e": {"W166": 3.44, "F167": -0.57}, "homo_lumo_gap_eV": {"r²SCAN+rVV10": 5.91, "HSE06-D3(BJ)": 7.31}}, {"state": "the adsorbed complex", "is": "a minimum off the path, the lowest that was found with the gas whole, which may lie at another site", "energy_eV": -1.19, "lengths_Å": {"W166–F167": 1.9, "W166–N163": 2.35, "W166–N141": 2.38}, "stiff_vibrations_per_cm": [1384, 1564, 1651, 3406, 3499, 3597, 3613], "bonded_neighbours_Å": {"N141": "H145 1.02, H147 1.03, Si88 1.81, W166 2.38", "N163": "H165 1.01, H164 1.02, B159 1.51, W166 2.35", "W166": "F169 1.89, F171 1.89, F170 1.90, F167 1.90, F172 1.91, F168 1.91, N163 2.35, N141 2.38", "F167": "W166 1.90"}, "bader_charges_e": {"N141": -1.56, "N163": -1.52, "W166": 3.3, "F167": -0.66, "sum over the atoms from the gas": -0.52}, "gap_eV": {"r²SCAN+rVV10": 1.22, "HSE06-D3(BJ)": 2.14}, "dipole_e_Å": -0.14, "other_bonds_since_the_reactants": "N141–W166 and N163–W166 formed"}, {"state": "the path's start", "is": "a minimum", "energy_eV": -0.8, "lengths_Å": {"W166–N160": 2.25, "N160–H161": 1.02, "W166–F167": 1.88, "H161–F167": 2.38, "H161–N142": 2.49}}, {"state": "saddle 1", "is": "a saddle", "energy_eV": -0.31, "lengths_Å": {"W166–N160": 2.13, "N160–H161": 1.45, "W166–F167": 1.92, "H161–F167": 2.34, "H161–N142": 1.19}, "angles_deg": {"H161–N160–W166": 102, "F167–W166–N160": 78}, "imaginary_wavenumber_per_cm": 474, "stiff_vibrations_per_cm": [1313, 1534, 1634, 1671, 3458, 3526, 3530], "bonded_neighbours_Å": {"N142": "H146 1.02, H148 1.02, H161 1.19, Si89 1.79", "N160": "H162 1.01, B159 1.46, W166 2.13", "H161": "N142 1.19", "W166": "F168 1.87, F172 1.87, F171 1.87, F169 1.89, F170 1.92, F167 1.92, N160 2.13", "F167": "W166 1.92"}, "bader_charges_e": {"N142": -1.57, "N160": -1.62, "H161": 0.52, "W166": 3.33, "F167": -0.67}, "gap_eV": {"r²SCAN+rVV10": 2.18, "HSE06-D3(BJ)": 3.09}, "dipole_e_Å": -0.91}, {"state": "intermediate 1", "is": "a minimum", "energy_eV": -0.86, "lengths_Å": {"W166–N160": 1.98, "N160–H161": 3.02, "W166–F167": 2.06, "H161–F167": 2.84, "H161–N142": 1.02}, "stiff_vibrations_per_cm": [1343, 1421, 1598, 1626, 2968, 2980, 3428, 3498], "bonded_neighbours_Å": {"N142": "H161 1.02, H148 1.05, H146 1.05, Si89 1.81", "N160": "H162 1.01, B159 1.45, W166 1.98", "H161": "N142 1.02", "W166": "F168 1.87, F172 1.88, F171 1.89, F170 1.90, F169 1.92, F167 2.06, N160 1.98", "F167": "W166 2.06"}, "bader_charges_e": {"N142": -1.6, "N160": -1.61, "H161": 0.49, "W166": 3.3, "F167": -0.73}, "gap_eV": {"r²SCAN+rVV10": 2.39, "HSE06-D3(BJ)": 3.32}, "dipole_e_Å": -1.11}, {"state": "intermediate 2", "is": "a minimum", "energy_eV": -0.86, "lengths_Å": {"W166–N160": 1.98, "N160–H161": 3.02, "W166–F167": 2.06, "H161–F167": 1.61, "H161–N142": 1.05}}, {"state": "saddle 2", "is": "a saddle", "energy_eV": -0.36, "lengths_Å": {"W166–N160": 1.93, "N160–H161": 3.23, "W166–F167": 3.0, "H161–F167": 1.1, "H161–N142": 1.33}, "angles_deg": {"H161–N160–W166": 77, "F167–W166–N160": 78}, "stiff_vibrations_per_cm": [1325, 1399, 1506, 1562, 3306, 3398, 3457], "bonded_neighbours_Å": {"N142": "H148 1.02, H146 1.03, H161 1.33, Si89 1.77", "N160": "H162 1.02, B159 1.48, W166 1.93", "H161": "F167 1.10, N142 1.33", "W166": "F168 1.86, F170 1.86, F172 1.87, F171 1.87, F169 1.88, N160 1.93", "F167": "H161 1.10"}, "bader_charges_e": {"N142": -1.62, "N160": -1.56, "H161": 0.65, "W166": 3.26, "F167": -0.8}, "gap_eV": {"r²SCAN+rVV10": 1.17, "HSE06-D3(BJ)": 2.07}, "dipole_e_Å": -0.51}, {"state": "the path's end", "is": "a minimum", "energy_eV": -0.47, "lengths_Å": {"W166–N160": 1.93, "N160–H161": 3.22, "W166–F167": 3.67, "H161–F167": 1.04, "H161–N142": 1.43}, "stiff_vibrations_per_cm": [1337, 1535, 1980, 3333, 3342, 3469], "bonded_neighbours_Å": {"N142": "H148 1.02, H146 1.02, Si89 1.77", "N160": "H162 1.03, B159 1.48, W166 1.93", "H161": "F167 1.04", "W166": "F170 1.85, F168 1.86, F169 1.86, F171 1.86, F172 1.88, N160 1.93", "F167": "H161 1.04"}, "bader_charges_e": {"N142": -1.63, "N160": -1.59, "H161": 0.68, "W166": 3.29, "F167": -0.81}, "gap_eV": {"r²SCAN+rVV10": 0.93, "HSE06-D3(BJ)": 1.77}, "dipole_e_Å": -0.51}, {"state": "the surface after the step", "is": "a minimum", "lengths_Å": {"W166–N160": 1.91}, "stiff_vibrations_per_cm": [1313, 1542, 3184, 3509, 3607], "bonded_neighbours_Å": {"N142": "H148 1.01, H146 1.01, Si89 1.72", "N160": "H162 1.03, B159 1.49, W166 1.91", "W166": "F168 1.85, F171 1.85, F170 1.86, F169 1.87, F172 1.88, N160 1.91"}, "bader_charges_e": {"N142": -1.7, "N160": -1.58, "W166": 3.27}, "gap_eV": {"r²SCAN+rVV10": 0.68, "HSE06-D3(BJ)": 1.48}, "band_edges_from_the_vacuum_eV": {"r²SCAN+rVV10": {"highest_filled": -5.47, "lowest_empty": -4.8}, "HSE06-D3(BJ)": {"highest_filled": -6.05, "lowest_empty": -4.58}}, "dipole_e_Å": -0.26}, {"state": "the leaving gas", "is": "a molecule of HF", "lengths_Å": {"H161–F167": 0.92}, "stiff_vibrations_per_cm": [4058], "bonded_neighbours_Å": {"H161": "F167 0.92", "F167": "H161 0.92"}, "bader_charges_e": {"H161": 0.77, "F167": -0.77}, "homo_lumo_gap_eV": {"r²SCAN+rVV10": 9.71, "HSE06-D3(BJ)": 10.73}}]}, "structures": {"about": "Positions in Å of the reacting groups and the atoms that hold them, with the vacuum along +z. The slab is periodic in its plane, so two bonded atoms may be printed a cell apart. The minima and saddles are r²SCAN+rVV10's.", "the path's start": "Si89 10.48 0.22 13.04; N142 11.03 0.93 14.51; H146 10.42 1.52 15.07; H148 11.96 1.32 14.48; B159 9.26 -2.35 15.59; N160 9.31 -0.97 16.18; H161 10.27 -0.64 16.30; H162 8.88 -0.32 15.52; W166 8.36 -0.61 18.19; F167 9.33 0.95 17.80; F168 7.70 -2.30 17.76; F169 10.10 -1.26 18.51; F170 7.04 -0.16 16.91; F171 8.20 -1.34 19.90; F172 7.35 0.66 19.10", "saddle 1": "Si89 10.44 0.22 12.93; N142 10.97 0.88 14.51; H146 10.68 1.82 14.75; H148 11.98 0.83 14.65; B159 9.34 -1.92 15.65; N160 9.30 -0.50 15.98; H161 10.34 0.20 15.26; H162 8.50 -0.11 15.49; W166 9.33 0.50 17.86; F167 9.63 1.95 16.64; F168 8.75 -1.18 18.42; F169 11.15 0.19 17.44; F170 7.50 0.60 17.29; F171 10.17 0.33 19.53; F172 8.65 1.95 18.82", "saddle 2": "Si89 10.46 0.20 12.99; N142 11.05 0.97 14.47; H146 11.94 1.43 14.29; H148 11.21 0.26 15.19; B159 9.08 -1.99 15.71; N160 8.51 -0.77 16.34; H161 10.19 1.73 15.14; H162 7.79 -0.34 15.75; W166 8.97 0.25 17.91; F167 9.42 2.25 15.73; F168 7.72 -0.23 19.20; F169 10.73 0.43 17.29; F170 7.57 1.32 17.32; F171 9.77 -1.24 18.71; F172 9.43 1.76 18.91", "the path's end": "Si89 10.47 0.21 13.01; N142 11.07 0.98 14.48; H146 12.00 1.37 14.31; H148 11.15 0.29 15.22; B159 9.14 -2.29 15.67; N160 9.14 -0.92 16.22; H161 10.21 1.92 15.15; H162 8.79 -0.27 15.51; W166 9.28 -0.24 18.02; F167 9.51 2.52 15.62; F168 8.02 -1.44 18.67; F169 10.70 0.90 17.64; F170 8.03 1.04 17.56; F171 10.55 -1.53 18.44; F172 9.29 0.50 19.75"}, "run_times": ["search for the lowest product with the learned potential PET-MAD and D3(BJ), 4 runs (163 to 172 atoms): 500 to 928 s each on 16 vCPUs (AMD EPYC).", "first guesses at the step's saddles with the learned potential PET-MAD and D3(BJ), 4 runs (163 to 172 atoms): 565 to 947 s each on 16 vCPUs (AMD EPYC, Intel Xeon).", "relaxations with a learned potential, and not DFT, 5 runs (161 to 172 atoms): 27 to 49 s each on one shared H100.", "checks of the proposed structures with the learned potential PET-MAD and D3(BJ), 5 runs (163 to 172 atoms): 48 to 506 s each on 8 vCPUs (AMD EPYC, Intel Xeon).", "r²SCAN+rVV10 relaxation in VASP, with the learned potential PET-MAD choosing the steps, 24 runs (159 to 172 atoms): 307 to 2,198 s each on 32 vCPUs (AMD EPYC, Intel Xeon).", "r²SCAN+rVV10 single point in VASP, after a rough start in RPBE, 30 runs (159 to 172 atoms): 250 to 1,104 s each on 32 vCPUs (AMD EPYC, Intel Xeon).", "r²SCAN+rVV10 relaxation of a molecule in VASP, with the learned potential PET-MAD choosing the steps, 4 runs (2 to 7 atoms): 80 to 1,359 s each on 8 vCPUs (AMD EPYC).", "r²SCAN+rVV10 single point of a molecule in VASP, after a rough start in RPBE, 4 runs (2 to 7 atoms): 91 to 162 s each on 8 vCPUs (AMD EPYC, Intel Xeon).", "search for the step's paths with the learned potential PET-MAD and D3(BJ) (172 atoms): 11,543 s on 16 vCPUs (Intel Xeon).", "searches for saddles and their ends with a learned potential, and not DFT, 3 runs (172 atoms): 45 to 182 s each on one shared H100.", "turning groups about their bonds, with no energies: 4 s on 4 vCPUs (Intel Xeon).", "r²SCAN+rVV10 search for saddles and their ends in VASP, with the learned potential PET-MAD choosing the steps (172 atoms): 39,769 s on 32 vCPUs (Intel Xeon).", "rev-vdW-DF2 single point of a molecule in VASP, after a rough start in RPBE, 2 runs (2 to 7 atoms): 57 to 128 s each on 8 vCPUs (AMD EPYC).", "RPBE single point of a molecule in VASP, after a rough start in RPBE, 2 runs (2 to 7 atoms): 31 to 72 s each on 8 vCPUs (AMD EPYC).", "HSE06-D3(BJ) single point of a molecule in VASP, after a rough start in RPBE, 2 runs (2 to 7 atoms): 52 to 55 s each on 8 vCPUs (AMD EPYC).", "rev-vdW-DF2 single point in VASP, after a rough start in RPBE, 7 runs (165 to 172 atoms): 267 to 999 s each on 16 vCPUs (AMD EPYC, Intel Xeon).", "RPBE single point in VASP, after a rough start in RPBE, 7 runs (165 to 172 atoms): 179 to 716 s each on 16 vCPUs (AMD EPYC, Intel Xeon).", "HSE06-D3(BJ) single point in VASP, after a rough start in RPBE, 7 runs (165 to 172 atoms): 462 to 3,784 s each on 32 vCPUs (AMD EPYC, Intel Xeon).", "r²SCAN+rVV10 force constants by finite differences in VASP, 7 runs (165 to 172 atoms): 5,191 to 22,828 s each on 32 vCPUs (AMD EPYC, Intel Xeon).", "r²SCAN+rVV10 force constants by finite differences in VASP, 2 runs (2 to 7 atoms): 289 to 1,571 s each on 8 vCPUs (AMD EPYC)."]}